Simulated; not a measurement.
{"formula": "La4SnBiSe2", "space_group": "P2/m", "property": "electric field gradients and quadrupole couplings", "method": {"name": "r²SCAN+rVV10", "program": "dft", "known_error": "In our tests on 74 crystals, 83 quadrupole couplings of various elements lay typically 10% from the measured ones, and within 25% four times in five, though small ones can be far off."}, "notes": ["The gradients are for atoms at rest. Vzz is the tensor's principal value of largest size. A coupling is the size of eQVzz/h, for the isotope's tabulated quadrupole moment Q (Stone, IAEA, INDC(NDS)-0833, 2021, and for Bi arXiv:2503.19488). A site's number counts its element's sites in the structure's order. The gradients are calculated with harder PAW data than usual, which can change the gradients at elements other than Bi by about a tenth.", "Spin–orbit coupling is left out, which can move the gradients at and beside Sn and Bi. In our tests it moved some heavy elements' by next to nothing, and Bi's in Bi₂Se₃ by over half."], "caution": "Some of these results are doubtful; see the notes after them.", "structure": {"cell": {"a": 7.708, "b": 4.519, "c": 7.834, "beta": 109.71}, "sites": [["La", "2m", 0.26, 0, 0.758], ["La", "2n", 0.2574, 0.5, 0.2485], ["Sn", "1a", 0, 0, 0], ["Bi", "1f", 0, 0.5, 0.5], ["Se", "1e", 0.5, 0.5, 0], ["Se", "1g", 0.5, 0, 0.5]], "relaxed_in": "r²SCAN+rVV10", "starting_structure": "a calculated one from the Alexandria database"}, "values": {"sites": {"La1": {"Vzz_1e21_V_per_m2": -2.14, "asymmetry": 0.73, "isotope": "139La", "quadrupole_coupling_size_MHz": 10.7, "highest_NQR_line_MHz": 2.16}, "La2": {"Vzz_1e21_V_per_m2": 2.24, "asymmetry": 0.54, "isotope": "139La", "quadrupole_coupling_size_MHz": 11.2, "highest_NQR_line_MHz": 2.32}, "Sn": {"Vzz_1e21_V_per_m2": 1.11, "asymmetry": 0.01}, "Bi": {"Vzz_1e21_V_per_m2": 5.28, "asymmetry": 0.56, "Vzz_axis": "at 52° to its shortest bond (to La)", "isotope": "209Bi", "quadrupole_coupling_size_MHz": 53.8, "highest_NQR_line_MHz": 8.74}, "Se1": {"Vzz_1e21_V_per_m2": -3.2, "asymmetry": 0.02}, "Se2": {"Vzz_1e21_V_per_m2": -3.31, "asymmetry": 0.09}}}, "ground_state": {"method": "r²SCAN+rVV10", "program": "dft", "energy_above_hull_meV_per_atom": 24, "magnetic_order": "none"}, "notes_on_the_results": {"notes": ["By Löwdin's projections, Bi's p orbital along the axis of Vzz holds 1.28 electrons, and the two across it 1.27 each on average. These counts move charge from anions to cations, so they compare only between sites with like neighbours, and to about 0.03 electron. In our tests an imbalance of under 0.2 electron followed the gradient poorly.", "At La1, La2, Sn, Se1 and Se2, a coarser mesh of k-points may change the gradient by up to a quarter, or by 0.04 × 10²¹ V/m² where it is small."]}, "run_times": {"this_property": ["r²SCAN+rVV10 single point with electric field gradients, 2 runs (8 atoms, 800 eV cutoff): 81 s (686 k-points) and 2.3 min (1,458 k-points) on 16 vCPUs (AMD EPYC).", "r²SCAN+rVV10 single point (8 atoms, 336 k-points): 22 s on 16 vCPUs (AMD EPYC).", "Together these used 64 vCPU-minutes."]}}